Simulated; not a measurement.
{"formula": "NaOH·H2O", "space_group": "Pbca", "property": "spin–orbit splittings at the band edges", "method": {"name": "r²SCAN with spin–orbit coupling", "program": "dft", "known_error": "In our tests on 11 semiconductors with no atom heavier than tellurium, r²SCAN's split-off energies were typically 5% under the measured ones (in Carrier and Wei, arXiv:cond-mat/0403409), while its gaps are usually too narrow, and its spin splittings have had only one test against measurement (Sakano et al., arXiv:1205.3005)."}, "notes": ["The bands, and so the gap, were made self-consistent with spin–orbit coupling, with no atom moved.", "The crystal has an inversion, which with time reversal keeps every level twofold, so no band's spins are split.", "Coordinates of k are in the reciprocal axes of the conventional cell.", "The remaining notes are on the crystal's structure and ground state.", "The gap in r²SCAN+rVV10 is typically 20 to 30% too narrow, by our tests."], "values": {"r²SCAN_gap_without_the_coupling_eV": 5.07, "r²SCAN_gap_with_the_coupling_eV": 5.07, "valence_top_at": "near k = (0, 0, 0.25)", "conduction_bottom_at": "Γ", "valence_spin_splitting_meV": 0, "valence_spin_splitting_coefficient_α_eV_Å": 0, "conduction_spin_splitting_meV": 0, "conduction_spin_splitting_coefficient_α_eV_Å": 0}, "structure": {"cell": {"a": 5.877, "b": 11.24, "c": 6.185}, "sites": [["Na", "8c", 0.2166, 0.0541, 0.1383], ["O", "8c", 0.0397, 0.6123, 0.8663], ["O", "8c", 0.1347, 0.6322, 0.4567], ["H", "8c", 0.049, 0.6337, 0.7089], ["H", "8c", 0.1154, 0.131, 0.5733], ["H", "8c", 0.1184, 0.7161, 0.4237]], "relaxed_in": "r²SCAN+rVV10", "starting_structure": "a calculated one from the Materials Project"}, "ground_state": {"method": "r²SCAN+rVV10", "program": "dft", "energy_above_hull_meV_per_atom": 0, "magnetic_order": "none"}, "notes_on_the_results": {"notes": ["Without the coupling, neither edge is a threefold level that lies clear of the other bands, so no split-off energy is given."]}, "run_times": {"this_property": ["r²SCAN single point (48 atoms, 24 k-points): 14 s on 4 vCPUs (AMD EPYC).", "r²SCAN single point (48 atoms, 100 k-points): 10 s on 16 vCPUs (AMD EPYC).", "r²SCAN single point with band energies, 2 runs (48 atoms, 24 k-points): 7 s (bands at 11 k-points) and 17 s (bands at 55 k-points) on 16 vCPUs (AMD EPYC).", "r²SCAN+SOC single point with band energies (48 atoms, 24 k-points, with a search for the band edges over many further k-points): 25 s on 16 vCPUs (AMD EPYC).", "Together these used 17 vCPU-minutes."]}}